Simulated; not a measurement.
{"formula": "MnHfF6", "space_group": "Fm-3m", "property": "magnetocrystalline anisotropy and orbital moments", "method": {"name": "r²SCAN with spin–orbit coupling, in the projected form, by second variation", "program": "dft", "known_error": "On insulators with first-row d³ or high-spin d⁵ ions in our tests, it missed the measured anisotropy by up to 0.35 meV per magnetic atom. On eight of those in the DFT code, second variation missed by up to 0.13 meV, which was half of that crystal's measured value, and gave the wrong sign for one with a tiny anisotropy. r²SCAN has no unique form for spins that can tilt. On 60 random magnets with small cells, in the DFT code but with older PAW data and coarser k-meshes, the spin–orbit part in its multicollinear form, which we trust less, differed from the projected form's by a median of 21%, and had the other sign for 6. In the projected form, second variation came within 10% of self-consistent runs for 56 of the 58 of those that had both."}, "notes": ["In the calculated order, spins are opposed in half of the Mn–Mn pairs at 5.81 Å and in all at 8.22 Å. The real crystal's pattern can be another.", "Spin–orbit coupling is added to the collinear state by second variation. In r²SCAN the spin moments within atomic spheres are Mn ±4.27 μB. This calculation leaves out the U, so its moments and gap differ from the ground state's. Without spin–orbit coupling, and on a rough k-mesh, the gap is about 4.4 eV.", "The anisotropy is for 0 K, and includes the dipolar energy.", "The remaining notes are on the crystal's structure and ground state.", "In our tests on five chlorides and bromides, the gap in r²SCAN with a U was up to 1.5 eV too narrow. We have tested no fluoride, whose gap may be several eV too narrow.", "r²SCAN+U can choose the wrong magnetic order, or give one to a crystal that really has none."], "structure": {"cell": {"a": 8.224}, "sites": [["Mn", "4a", 0, 0, 0], ["Hf", "4b", 0.5, 0.5, 0.5], ["F", "24e", 0.2567, 0, 0]], "relaxed_in": "r²SCAN+U (U = 1.7 eV on Mn)", "starting_structure": "a calculated one from the Materials Project"}, "values": {"anisotropy_constant_MJ_per_m3": -0.059, "anisotropy_energy_meV_per_magnetic_atom": -0.051, "easy_plane_at_right_angles_to": "[1 1 −1]", "direction_is_clear_of_the_known_error": false}, "ground_state": {"method": "r²SCAN+U", "program": "dft", "energy_above_hull_meV_per_atom": 0, "magnetic_order": "antiferromagnetic"}, "notes_on_the_results": {"notes": ["The spins come out lying in the plane at right angles to [1 1 −1]. Along [1 1 −1] they cost 0.051 meV per magnetic atom more, so K = −0.059 MJ/m³. In our tests on insulators semilocal functionals have missed by as much as this K, so which direction is easiest is in some doubt. The order has less symmetry than the crystal, and this is for the domain whose spins are reversed by the shortest step along [110] and kept by that along [011].", "In meV per magnetic atom, the energy along [1 −1 0] less that along [1 1 −1] is made of +0.000 from spin–orbit coupling in second variation and −0.051 from the dipolar fields between the atoms (without a sample's shape). Half the change in each element's spin–orbit energy is Mn +0.000, Hf +0.000, F +0.000. That splits what two elements cause together equally between them, and would add up to the first part if second order were exact.", "Orbital moments projected on orthogonalised (Löwdin) atomic orbitals are all under 0.002 μB.", "The dipolar part is summed over the spin density of the run without spin–orbit coupling. It leaves out each atom's field on itself, taking an atom to be all the points that lie nearest to it.", "In its projected form, r²SCAN sees the spin density only along the direction that is being tested, so a tilt of the spins away from that direction has no exchange field.", "By the DFT code's own check, second variation's spin–orbit part may be off even in sign, through terms of higher order in the coupling or too coarse a k-mesh.", "The finest k-mesh has 256 points, with a smearing of 0.05 eV. The directions are compared by their free energies at that smearing. The PAW data and the cutoff, of 627 eV, are the defaults of the DFT code."]}, "run_times": {"this_property": ["r²SCAN single point (16 atoms, 32 k-points, spin-polarised): 10 s on 4 vCPUs (Intel Xeon).", "NumPy and SciPy, dipolar sum over the spin density: 11 s on 4 vCPUs (Intel Xeon).", "r²SCAN single point with force-theorem magnetic anisotropy, continued from the converged state, 2 runs (16 atoms, 32 k-points, spin-polarised): 51 s and 83 s (256-point k-mesh for the non-self-consistent bands) on 4 vCPUs (Intel Xeon).", "Together these used 10 vCPU-minutes."]}}